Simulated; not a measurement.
{"formula": "CsAlPH", "space_group": "P6_3mc", "property": "electric field gradients and quadrupole couplings", "method": {"name": "r²SCAN", "program": "dft", "known_error": "In our tests on 74 crystals, 83 quadrupole couplings of various elements lay typically 10% from the measured ones, and within 25% four times in five, though small ones can be far off."}, "notes": ["The gradients are for atoms at rest. Vzz is the tensor's principal value of largest size. A coupling is the size of eQVzz/h, for the isotope's tabulated quadrupole moment Q (Stone, IAEA, INDC(NDS)-0833, 2021).", "Our tests had no ²H.", "The remaining notes are on the crystal's structure and ground state.", "The gap in r²SCAN is typically 20 to 30% too narrow, by our tests."], "structure": {"cell": {"a": 4.002, "c": 13.532}, "sites": [["Cs", "2b", "1/3", "2/3", 0], ["Al", "2a", 0, 0, 0.244], ["P", "2b", "1/3", "2/3", 0.2955], ["H", "2a", 0, 0, 0.1218]], "relaxed_in": "r²SCAN", "starting_structure": "a guess, made by putting other elements into another crystal's structure, and relaxing or resizing it with learned potentials"}, "values": {"sites": {"Cs": {"Vzz_1e21_V_per_m2": -16.1, "asymmetry": 0.0, "isotope": "133Cs", "quadrupole_coupling_size_MHz": 1.34, "highest_NQR_line_MHz": 0.286}, "Al": {"Vzz_1e21_V_per_m2": -0.59, "asymmetry": 0.0, "Vzz_axis": "along c (towards a neighbouring H)", "isotope": "27Al", "quadrupole_coupling_size_MHz": 2.09, "highest_NQR_line_MHz": 0.628}, "P": {"Vzz_1e21_V_per_m2": -4.13, "asymmetry": 0.0}, "H": {"Vzz_1e21_V_per_m2": 0.88, "asymmetry": 0.0, "isotope": "2H", "quadrupole_coupling_size_MHz": 0.061, "highest_NQR_line_MHz": 0.045}}}, "ground_state": {"method": "r²SCAN", "program": "dft", "energy_above_hull_meV_per_atom": 7, "magnetic_order": "none"}, "notes_on_the_results": {"notes": ["By Löwdin's projections, Al's p orbital along the axis of Vzz holds 0.60 electrons, and the two across it 0.58 each on average. These counts move charge from anions to cations, so they compare only between sites with like neighbours, and to about 0.03 electron. In our tests an imbalance of under 0.2 electron followed the gradient poorly."]}, "run_times": {"this_property": ["r²SCAN single point with electric field gradients (8 atoms, 243 k-points): 10 s on 4 vCPUs (Intel Xeon).", "r²SCAN single point (8 atoms, 243 k-points): 14 s on 4 vCPUs (Intel Xeon).", "Together these used 96 vCPU-seconds."]}}